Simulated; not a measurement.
{"formula": "Sr3CaH4Br4", "space_group": "P4mm", "property": "refractive index and optical absorption", "method": {"name": "r²SCAN+rVV10 by independent particles, moved to HSE06's gap, without excitons, local fields, phonons or spin–orbit coupling", "program": "dft", "known_error": "In our tests on 54 crystals with direct gaps over 1.2 eV, it missed the refractive index measured below the gap by 3% on average, while Abbe numbers were about a quarter too high, and absorption near the edge was often only half the measured."}, "notes": ["The onsets rest on HSE06's gap, which is too narrow in such halides, and leave out excitons, which lower a real edge and so take back part of that error. In our tests on five, that gap lay from 1.5 eV under the measured edge of absorption to 0.3 above it.", "The remaining notes are on the crystal's structure and ground state.", "The gap in r²SCAN+rVV10 is typically 20 to 30% too narrow, by our tests."], "caution": "The crystal's structure or ground state is in some doubt; see the notes after the results.", "values": {"refractive_index_at_long_wavelengths": 1.92, "electronic_permittivity": 3.69, "refractive_index_at_589_nm": 1.96, "refractive_index_at_589_nm_by_polarisation": {"across c": 1.96, "along c": 1.97}, "birefringence_at_long_wavelengths": 0.002, "birefringence_at_589_nm": 0.006, "abbe_number": 30, "onset_of_direct_absorption_at_1_per_μm_eV": 5.28, "onset_above_band_gap_eV": 0.46, "onset_of_direct_absorption_at_10_per_μm_eV": 5.79, "direct_absorption_at_589_nm_per_μm": 0, "efficiency_of_an_ideal_solar_cell_0.5_μm_thick_by_direct_absorption_percent": 0.0}, "structure": {"cell": {"a": 4.137, "c": 14.478}, "sites": [["Sr", "1a", 0, 0, 0], ["Sr", "1a", 0, 0, 0.4887], ["Sr", "1b", 0.5, 0.5, 0.6799], ["Ca", "1b", 0.5, 0.5, 0.179], ["H", "2c", 0.5, 0, 0.0942], ["H", "2c", 0.5, 0, 0.5845], ["Br", "1a", 0, 0, 0.2567], ["Br", "1a", 0, 0, 0.7628], ["Br", "1b", 0.5, 0.5, 0.4066], ["Br", "1b", 0.5, 0.5, 0.9172]], "relaxed_in": "r²SCAN+rVV10", "starting_structure": "a calculated one, made by putting other elements into a structure from the Materials Project or the Crystallography Open Database and relaxing it with the learned potential PET-OMat"}, "ground_state": {"method": "r²SCAN+rVV10", "program": "dft", "energy_above_hull_meV_per_atom": 11, "magnetic_order": "none"}, "notes_on_the_results": {"notes": ["Every transition is moved up by 0.66 eV, which makes the least direct gap 4.82 eV, as in HSE06. That is also its band gap.", "The transition across r²SCAN+rVV10's least direct gap, at Γ, is forbidden or nearly so: its Kane energy 2|p|²/m is under 0.01 eV. The first transition at that point whose mean Kane energy is 1 eV or more lies 0.79 eV higher.", "Direct absorption that is under 1 per μm, but can still matter in a thick piece, begins at the least direct gap of 4.82 eV.", "Some polarisation reaches 1 per μm at 5.20 eV, and at 5.74 eV all of them do, a spread of 0.54 eV. By axis, it is first reached at 5.74 eV across c and 5.20 eV along c.", "Up to 12 eV, the mean ε₂, smoothed by 0.1 eV, has peaks of 6.7 at 6.5 eV and 5.4 at 7.7 eV.", "The remaining notes are on the crystal's structure and ground state.", "The crystal's strongest bonds, judged by their lengths, formed layers before its relaxation, and now form a three-dimensional network."]}, "run_times": {"this_property": ["HSE06 single point with band energies (12 atoms, 36 k-points, bands at 5 k-points): 14 s on 16 vCPUs (Intel Xeon).", "r²SCAN+rVV10 single point with independent-particle optics (12 atoms, 64 k-points, 16-point k-mesh for the optics, 104 bands, k·p interpolation between the k-points): 55 s on 4 vCPUs (Intel Xeon).", "r²SCAN+rVV10 single point with independent-particle optics (12 atoms, 64 k-points, 1 k-point for the optics, 46 empty bands): 28 s on 4 vCPUs (Intel Xeon).", "Together these used 9.3 vCPU-minutes."]}}